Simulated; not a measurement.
{"formula": "SnS2O6F2", "space_group": "P2_1/c", "property": "refractive index and optical absorption", "method": {"name": "r²SCAN+rVV10 by independent particles, moved to HSE06's gap, without excitons, local fields, phonons or spin–orbit coupling", "program": "dft", "known_error": "In our tests on 54 crystals with direct gaps over 1.2 eV, it missed the refractive index measured below the gap by 3% on average, while Abbe numbers were about a quarter too high, and absorption near the edge was often only half the measured."}, "notes": ["Local fields would lower the index and the absorption most for light polarised perpendicular to its layers. In our tests on four layered semiconductors, that index less the one within the layers was 0.2 to 0.6 too high, so a large birefringence may be half the real one, and a small one many times too small or of the wrong sign.", "Coordinates of k are in the reciprocal axes of the conventional cell.", "The remaining notes are on the crystal's structure and ground state.", "The gap in r²SCAN+rVV10 is typically 20 to 30% too narrow, by our tests."], "caution": "Some of these results are doubtful; see the notes after them.", "structure": {"cell": {"a": 5.161, "b": 9.409, "c": 13.729, "beta": 111.14}, "sites": [["Sn", "4e", 0.011, 0.1982, 0.1669], ["S", "4e", 0.1571, 0.1855, 0.9302], ["S", "4e", 0.4556, 0.0066, 0.6885], ["O", "4e", -0.026, 0.0654, 0.9005], ["O", "4e", 0.1113, 0.2052, 0.3512], ["O", "4e", 0.2022, 0.2435, 0.033], ["O", "4e", 0.2454, 0.0886, 0.7116], ["O", "4e", 0.3236, 0.584, 0.8259], ["O", "4e", 0.461, 0.1168, 0.2421], ["F", "4e", 0.2925, 0.5617, 0.0795], ["F", "4e", 0.4531, 0.1251, 0.9425]], "relaxed_in": "r²SCAN+rVV10", "starting_structure": "a measured one from the Crystallography Open Database"}, "values": {"refractive_index_at_long_wavelengths": 1.69, "electronic_permittivity": 2.85, "refractive_index_at_589_nm": 1.71, "refractive_index_at_589_nm_by_polarisation": {"at 32° from a": 1.68, "along b": 1.73, "at 11° from c": 1.73}, "birefringence_at_long_wavelengths": 0.041, "birefringence_at_589_nm": 0.044, "abbe_number": 40, "onset_of_direct_absorption_at_1_per_μm_eV": 5.81, "onset_above_band_gap_eV": 0.19, "onset_of_direct_absorption_at_10_per_μm_eV": 5.98, "direct_absorption_at_589_nm_per_μm": 0, "efficiency_of_an_ideal_solar_cell_0.5_μm_thick_by_direct_absorption_percent": 0.0}, "ground_state": {"method": "r²SCAN+rVV10", "program": "dft", "energy_above_hull_meV_per_atom": 47, "magnetic_order": "none"}, "notes_on_the_results": {"notes": ["Every transition is moved up by 0.85 eV, which makes the least direct gap 5.80 eV, as in HSE06. The band gap in HSE06 is 5.62 eV, and without phonons nothing is absorbed between the two.", "The transition across r²SCAN+rVV10's least direct gap, at a point near k = (0, 0.33, 0), is weak: its Kane energy 2|p|²/m is 0.49 eV, as a mean over polarisations. The first transition at that point whose mean Kane energy is 1 eV or more lies 0.03 eV higher.", "Some polarisation reaches 1 per μm at 5.80 eV, and at 5.95 eV all of them do, a spread of 0.16 eV. The first polarisation lies along b and the last nearly perpendicular to the bc plane, 90° apart.", "Up to 13 eV, the mean ε₂, smoothed, has peaks of 3.0 at 6.5 eV, 3.0 at 10.5 eV and 2.6 at 11.8 eV.", "Spin–orbit coupling, which is left out, narrows the least direct gap by 0.08 eV, and may move the onsets by as much.", "The onsets share the error of HSE06's gap. In our tests on crystals other than halides to which it gave 4 to 6 eV, HSE06 missed 14 measured band gaps by 0.4 eV on average, nearly always too narrow, and 28 edges of absorption by as much, either way.", "The remaining notes are on the crystal's structure and ground state.", "Its volume ends 5% smaller than in the measured structure from which it began. The calculation leaves out thermal and zero-point expansion."]}, "run_times": {"this_property": ["HSE06 single point with band energies (44 atoms, 8 k-points, bands at 5 k-points): 73 s on 16 vCPUs (AMD EPYC).", "r²SCAN+rVV10 single point with independent-particle optics, 2 runs (44 atoms, 36 k-points): 34 s (1 k-point for the optics, 83 empty bands) and 8.4 min (132 empty bands) on 16 vCPUs (AMD EPYC).", "Together these used 2.7 vCPU-hours."]}}